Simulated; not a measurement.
{"guest": "Ag", "face": "Ti₅Si₃(0001)", "about": "Ag in place of Ti, from the face inwards. That bears on whether it gathers at the face of a growing film of Ti5Si3, or is buried in it. The face was cut from the crystal with a = 7.44, c = 5.10 Å, with Si and Ti outermost. In r²SCAN+rVV10 a thinner clean slab has a lower magnetic state, which isn't used.", "method": "Plane-wave PAW DFT in VASP 6.6.1, with its usual datasets at 450 eV. rev-vdW-DF2 made the structures, from the proposals of the learned potential PET-MAD. RPBE, BEEF-vdW and r²SCAN+rVV10 are single points on those, with all lengths scaled to each one's own lattice. The face is an ideal one, in a small cell with no other defect, and energies are electronic unless they say otherwise. The slab is Ti28Si18, 12.8 Å thick with its lowest 16 atoms held, in a cell of 0.48 nm² by 26.3 Å. Its k-mesh is 3×3 for structures and 5×5 for energies, which are extrapolated from a Gaussian smearing of 0.2 eV, and have a dipole correction. The slab's runs have no spin, and each state was tested for a magnet from one start in rev-vdW-DF2. Against rev-vdW-DF2's, lengths are +1.1% in RPBE, +0.2% in BEEF-vdW, +0.0% in r²SCAN+rVV10. The guest is counted from solid Ag, and the atom that it replaces from solid Ti, which needn't be in equilibrium with this compound.", "search": "One Ti atom was replaced in each of 4 of its planes, which belong to 2 unlike sublattices. Energies are compared within each. At each site, PET-MAD relaxed 32 starts up to 1.5 Å off the site, and DFT the lowest one or two that stayed within 2.4 Å of it and left the other atoms on theirs. Any structure in which whole planes of the film had slid was set aside, even if lower, since these values are for the unfaulted film. The guest may be lower between the atoms, on top of the face, or where a neighbour has filled the site, none of which is sought here, and nor is any barrier.", "known_errors": ["Our check against measurements, mostly quoted ones, had only lone atoms in pure metals, with no halogen and only two on a lattice site. It added the interstitials' zero-point energies. For the deepest H's energy against the enthalpy of solution in the bulk, in 14 cases (H), rev-vdW-DF2 was off by a mean 0.11 eV (24% of their mean size), and by 21% in the changes between them, which met our mark. The first figure is 42% in RPBE, 52% in BEEF-vdW and 23% in r²SCAN+rVV10. For the face's state against the deepest, beside the enthalpy of segregation, in 15 cases (C, S, Si and H), rev-vdW-DF2 was off by a mean 0.29 eV (23% of their mean size), and by 56% in the changes between them, which missed our mark. The first figure is 25% in RPBE, 25% in BEEF-vdW and 30% in r²SCAN+rVV10. Those on a lattice site were off by 0.70 eV (50%) and 0.75 eV (79%), against measurements that we had marked beforehand as weak.", "In random samples, the differences between a case's states and tops moved by a mean 0.01 eV (1% of their mean size) and at most 0.10 eV, in 174 cases, with two more k-points each way in rev-vdW-DF2. Lone atoms' formation energies then moved by a mean 0.01 eV (1% of their mean size) and at most 0.14 eV, in 171 cases. The Bader charges' grid wasn't tested.", "Our DFT code, a second code with its own datasets, differed on the energies between states and tops by a mean 0.02 eV (1% of their mean size) and at most 0.14 eV, in 122 cases, and in r²SCAN+rVV10 by a mean 0.02 eV (1% of their mean size) and at most 0.15 eV, in 122 cases. It didn't repeat the formation energies.", "On lattice sites, a larger slab moved those differences in rev-vdW-DF2 by a mean 0.11 eV (13% of their mean size) and at most 0.53 eV, in 18 cases, and the formation energies by a mean 0.09 eV (5% of their mean size) and at most 0.59 eV, in 20 cases.", "Between the atoms, a larger slab moved those differences in rev-vdW-DF2 by a mean 0.08 eV (4% of their mean size) and at most 0.37 eV, in 9 cases, and the formation energies by a mean 0.05 eV (4% of their mean size) and at most 0.20 eV, in 9 cases.", "With three times the starts, on the same potential, 1 of 119 states and 1 of 15 tops were new or over 0.05 eV lower."], "sites": [{"site_under_the_outermost_atoms_Å": 0.2, "sublattice": "A", "the_guest_lies": "in the site", "formation_energy_eV": {"rev-vdW-DF2": 0.54, "RPBE": 0.58, "BEEF-vdW": 0.64, "r²SCAN+rVV10": 0.71, "range": "0.17 eV, 28% of their mean size", "signs": "agree"}, "energy_over_that_at_5.1_Å_eV": {"rev-vdW-DF2": -1.28, "RPBE": -1.28, "BEEF-vdW": -1.31, "r²SCAN+rVV10": -1.36, "range": "0.08 eV, 6% of their mean size", "signs": "agree"}, "in_rev-vdW-DF2": {"move_off_the_site_Å": 0.16, "height_over_the_clean_face's_outermost_atoms_Å": -0.23, "nearest_neighbours_Å": {"Si": [2.6, 2.6, 2.73, 2.95], "Ti": [3.01, 3.01, 3.03, 3.03, 3.06, 3.06]}, "bader_charge_e": -0.53, "largest_move_of_a_film_atom_Å": 0.12, "it_and_its_neighbours_Å": "Ag 0.00 0.00 -0.23; Si -0.24 -2.59 -0.05; Si -0.24 2.59 -0.05; Si 1.24 0.00 -2.66; Si 2.94 0.00 0.02; Ti -0.84 -1.60 -2.63; Ti -0.84 1.60 -2.63; Ti 2.01 -2.09 -1.12; Ti 2.01 2.09 -1.12; Ti -2.61 1.60 -0.20; Ti -2.61 -1.60 -0.20"}}, {"site_under_the_outermost_atoms_Å": 1.1, "sublattice": "B", "the_guest_lies": "in the site", "formation_energy_eV": {"rev-vdW-DF2": 2.1, "RPBE": 2.15, "BEEF-vdW": 2.28, "r²SCAN+rVV10": 2.38, "range": "0.28 eV, 13% of their mean size", "signs": "agree"}, "energy_over_that_at_3.8_Å_eV": {"rev-vdW-DF2": -0.02, "RPBE": -0.03, "BEEF-vdW": -0.06, "r²SCAN+rVV10": 0.04, "range": "0.10 eV, of values near zero", "signs": "differ"}, "in_rev-vdW-DF2": {"move_off_the_site_Å": 0.16, "height_over_the_clean_face's_outermost_atoms_Å": -0.97, "nearest_neighbours_Å": {"Si": [2.58, 2.58, 2.58, 2.86, 2.86, 2.86], "Ti": [2.83, 2.95, 2.95, 2.95]}, "bader_charge_e": -0.48, "largest_move_of_a_film_atom_Å": 0.08, "it_and_its_neighbours_Å": "Ag 0.00 0.00 -0.97; Si 1.51 -1.84 0.02; Si 0.84 2.23 0.02; Si -2.35 -0.38 0.02; Ti 0.00 0.00 -3.79; Si 2.30 -0.41 -2.62; Si -1.50 -1.79 -2.62; Si -0.80 2.20 -2.62; Ti 2.80 0.54 -0.20; Ti -0.93 -2.69 -0.20; Ti -1.86 2.15 -0.20"}}, {"site_under_the_outermost_atoms_Å": 3.8, "sublattice": "B", "the_guest_lies": "in the site", "formation_energy_eV": {"rev-vdW-DF2": 2.12, "RPBE": 2.17, "BEEF-vdW": 2.34, "r²SCAN+rVV10": 2.34, "range": "0.22 eV, 10% of their mean size", "signs": "agree"}, "in_rev-vdW-DF2": {"move_off_the_site_Å": 0.1, "height_over_the_clean_face's_outermost_atoms_Å": -3.75, "nearest_neighbours_Å": {"Si": [2.62, 2.62, 2.62, 2.7, 2.7, 2.7], "Ti": [2.67, 2.71, 3.11, 3.11, 3.11, 3.16, 3.16, 3.16]}, "bader_charge_e": -0.59, "largest_move_of_a_film_atom_Å": 0.09, "it_and_its_neighbours_Å": "Ag 0.00 0.00 -3.75; Si -1.51 -1.77 -2.55; Si -0.78 2.19 -2.55; Si 2.29 -0.42 -2.55; Ti 0.00 0.00 -6.42; Si 0.81 2.17 -5.13; Si -2.29 -0.39 -5.13; Si 1.48 -1.79 -5.13; Ti 0.00 0.00 -1.04; Ti 1.91 2.16 -2.57; Ti 0.91 -2.73 -2.57; Ti -2.82 0.58 -2.57; Ti -1.87 2.15 -5.11; Ti 2.80 0.55 -5.11; Ti -0.93 -2.70 -5.11"}}, {"site_under_the_outermost_atoms_Å": 5.1, "sublattice": "A", "the_guest_lies": "in the site", "formation_energy_eV": {"rev-vdW-DF2": 1.82, "RPBE": 1.85, "BEEF-vdW": 1.95, "r²SCAN+rVV10": 2.07, "range": "0.25 eV, 13% of their mean size", "signs": "agree"}, "in_rev-vdW-DF2": {"move_off_the_site_Å": 0.11, "height_over_the_clean_face's_outermost_atoms_Å": -5.11, "nearest_neighbours_Å": {"Si": [2.62, 2.62, 2.85, 2.9, 3.0], "Ti": [3.06, 3.06, 3.12, 3.13, 3.14, 3.14, 3.16, 3.16, 3.19, 3.19]}, "bader_charge_e": -0.57, "largest_move_of_a_film_atom_Å": 0.2, "it_and_its_neighbours_Å": "Ag 0.00 0.00 -5.11; Si -0.25 2.61 -5.10; Si -0.25 -2.61 -5.09; Si 2.85 0.00 -5.14; Si 1.21 0.00 -7.74; Si 1.28 0.00 -2.40; Ti -2.62 1.57 -5.11; Ti -2.62 -1.58 -5.11; Ti -0.81 1.57 -2.53; Ti -0.81 -1.57 -2.53; Ti -0.82 1.59 -7.69; Ti -0.82 -1.59 -7.69; Ti 1.99 2.09 -3.82; Ti 1.99 -2.09 -3.82; Ti 1.99 2.13 -6.40; Ti 1.99 -2.13 -6.40"}}], "doubts": ["Some of these results are doubtful; see the notes after them."], "notes_on_the_results": {"doubts": ["The state at 5.1 Å wasn't fully relaxed, and has a force of 0.12 eV/Å."]}, "run_times": ["rev-vdW-DF2 single points on a crystal at several volumes in VASP, 3 runs (1 to 16 atoms): 347 to 1,258 s each on 16 vCPUs (AMD EPYC, Intel Xeon).", "RPBE single points on a crystal at several volumes in VASP, 3 runs (1 to 16 atoms): 27 to 595 s each on 16 vCPUs (AMD EPYC).", "BEEF-vdW single points on a crystal at several volumes in VASP, 3 runs (1 to 16 atoms): 414 to 1,285 s each on 16 vCPUs (AMD EPYC, Intel Xeon).", "r²SCAN+rVV10 single points on a crystal at several volumes in VASP, 3 runs (1 to 16 atoms): 118 to 1,272 s each on 16 vCPUs (AMD EPYC, Intel Xeon).", "a search with the learned potential PET-MAD, 5 runs (46 atoms): 36 to 74 s each on 16 vCPUs (AMD EPYC).", "rev-vdW-DF2 relaxation of a slab in VASP, with the learned potential PET-MAD choosing the steps, 7 runs (46 atoms): 782 to 1,150 s each on 16 vCPUs (AMD EPYC, Intel Xeon).", "rev-vdW-DF2 single point on a slab in VASP, with Bader's charges by critic2, 6 runs (46 atoms): 700 to 1,152 s each on 16 vCPUs (AMD EPYC, Intel Xeon).", "RPBE, BEEF-vdW and r²SCAN+rVV10 single points on a slab in VASP, 5 runs (46 atoms): 3,008 to 4,396 s each on 16 vCPUs (AMD EPYC, Intel Xeon).", "rev-vdW-DF2 test for spin in VASP, 5 runs (46 atoms): 1,369 to 8,855 s each on 16 vCPUs (AMD EPYC, Intel Xeon)."]}